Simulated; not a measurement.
{"formula": "Ge4TeSe3", "space_group": "R3m", "property": "refractive index and optical absorption", "method": {"name": "r²SCAN+rVV10 by independent particles, moved to HSE06's gap, without excitons, local fields, phonons or spin–orbit coupling", "program": "dft", "known_error": "In our tests on 54 crystals with direct gaps over 1.2 eV, it missed the refractive index measured below the gap by 3% on average, while Abbe numbers were about a quarter too high, and absorption near the edge was often only half the measured."}, "notes": ["If p, d or f levels of Te form a band edge, spin–orbit coupling mixes them, which can brighten a weak or forbidden transition, though not one that parity forbids, and can shrink the spread between polarisations.", "Coordinates of k are in the reciprocal axes of the conventional cell.", "The remaining notes are on the crystal's structure and ground state.", "The ground state's two gaps alone don't show whether spin–orbit coupling has inverted the bands.", "With spin–orbit coupling a gap in r²SCAN+rVV10 is usually too narrow, unless the bands are inverted, so it needn't be nearer the real one than the gap without."], "caution": "Some of these results are doubtful; see the notes after them.", "structure": {"cell": {"a": 7.955, "c": 10.702}, "sites": [["Ge", "3a", 0, 0, 0], ["Ge", "9b", 0.1599, 0.8401, 0.3338], ["Te", "3a", 0, 0, 0.5296], ["Se", "9b", 0.1672, 0.8328, 0.8763]], "relaxed_in": "r²SCAN+rVV10", "starting_structure": "an ordered model of a disordered alloy, made by putting other elements into a structure from the Materials Project or the Crystallography Open Database and relaxing it with the learned potential PET-OMat"}, "values": {"refractive_index_at_long_wavelengths": 5.25, "electronic_permittivity": 27.6, "refractive_index_at_589_nm": 5.44, "refractive_index_at_589_nm_by_polarisation": {"across c": 5.57, "along c": 5.17}, "birefringence_at_long_wavelengths": 0.227, "birefringence_at_589_nm": 0.403, "abbe_number": null, "onset_of_direct_absorption_at_1_per_μm_eV": 0.48, "onset_above_band_gap_eV": 0.12, "onset_of_direct_absorption_at_10_per_μm_eV": 1.1, "direct_absorption_at_589_nm_per_μm": 71, "efficiency_of_an_ideal_solar_cell_0.5_μm_thick_by_direct_absorption_percent": 7.5}, "ground_state": {"method": "r²SCAN+rVV10", "program": "dft", "energy_above_hull_meV_per_atom": 65, "magnetic_order": "none"}, "notes_on_the_results": {"notes": ["Every transition is moved up by 0.15 eV, which makes the least direct gap 0.38 eV, as in HSE06. That is also its band gap, to within 0.02 eV.", "The transition across r²SCAN+rVV10's least direct gap, at the zone-boundary point k = (0, 0, 1.5), is weak: its Kane energy 2|p|²/m is 0.29 eV, as a mean over polarisations (0.44 across c and 0.00 along c). That is summed over the 2 transitions within about 0.03 eV of the lowest. The first transition at that point whose mean Kane energy is 1 eV or more lies 0.21 eV higher.", "Some polarisation reaches 1 per μm at 0.44 eV, and at 0.62 eV all of them do, a spread of 0.18 eV. By axis, it is first reached at 0.62 eV across c and 0.44 eV along c.", "Up to 7 eV, the mean ε₂, smoothed, has a peak of 36 at 2.2 eV.", "Light of 589 nm lies above the direct gap, so the index there is the real part of a complex one, which we haven't tested and which can change fast with the wavelength. The mean index doesn't rise from 656 nm to 486, where it is 5.59 and 3.85, so it has no Abbe number.", "Sunlight (AM1.5G) offers 67.4 mA/cm² above the band gap of 0.36 eV, of which a film 500 nm thick on a mirror, with no reflection at its front, absorbs 64.6. With only the radiative loss of a perfect absorber with that gap, a film's efficiency would be 7.5%.", "Spin–orbit coupling, which is left out, narrows the least direct gap by 0.09 eV, and may move the onsets by as much. A solar cell's efficiency could be far from this one.", "Spin–orbit coupling may invert these bands, which would make this spectrum's edge false.", "The onsets share the error of HSE06's gap. In our tests on 27 semiconductors to which it gave under 1 eV, HSE06 missed the measured gap by 0.2 eV on average.", "The remaining notes are on the crystal's structure and ground state.", "In r²SCAN+rVV10, a gap as narrow as this crystal's is often half the real one, or less."]}, "run_times": {"this_property": ["HSE06 single point with band energies, 3 runs (8 atoms, 108 k-points, bands at 3 k-points): 34 to 50 s each on 16 vCPUs (AMD EPYC), summing to 2.2 min.", "r²SCAN+rVV10 single point with independent-particle optics, 2 runs (8 atoms, 196 k-points): 25 s (1 k-point for the optics, 11 empty bands) and 33 min (37 empty bands) on 4 vCPUs (AMD EPYC).", "Together these used 2.8 vCPU-hours."]}}